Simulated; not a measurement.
{"material": "amorphous SiO₂/largely crystalline HfO₂ with an oxide layer of Sc, at 10.9×10¹⁴ cations/cm²", "family": "thinner and thicker dipole layers between amorphous silica and largely crystalline hafnia", "design": {"dopant": "Sc", "codopant": null, "share": 50, "cations": 12}, "added_cations_1e14_per_cm2": {"Sc": 10.88}, "method": "Learned potentials made this structure. NEP89 quenched the two films, and PET-MAD relaxed them, and then, with every mass set to 25 u, melted the middle of the stack at 5000 K, held it at 3200 K for 4.5 ps, cooled it to 1400 K in 9 ps and then to 100 K, and relaxed it. r²SCAN at 500 eV (PAW, Γ point, dipole correction) then relaxed it for up to 12 steps, towards 0.12 eV/Å. Atoms tagged 0 stayed where the potentials put them, and those tagged 2 moved as one body. The undoped stacks' and crystalline oxides' values were calculated beforehand in the DFT code, with the same PAW files. A threshold shift is the vacuum step of a blank, which is the same stack with a layer of HfO₂, less this stack's. The blank's layer has as many cations as this one. What HSE06 adds to the blank is taken from a blank with eight. No cell was tested for whether bonds still join the silica to the hafnia.", "check_against_measurements": "At this dose the method failed its check. With La, Al and Y, mean shifts from the blank were 0.37 V off, where predicting no shift gives 0.29, though the three came out in the measured order. From the stack with no layer, which wasn't the check's zero, they were 0.20 V off. The measured values were interpolated or scaled from other doses, and the other elements and quantities are unchecked at this one. Measured with Sc alone, in other stacks: −0.05 V for a whole film of its oxide, with fixed charge taken out (Adachi et al., ECS Transactions 11(4), 157, 2007).", "limits": "There is no silicon channel, gate metal or fixed charge, and the layer was put at the interface by hand. The potentials have no explicit long-range electrostatics. PET-MAD's energies favour large dipoles more than r²SCAN's do, so it probably exaggerates differences between layers. The slab's free faces can set its gap. The melt's height is fixed by an assumed volume for each oxide, which the added thickness mostly repeats.", "note": "This is one small glass. Its step scatters from glass to glass by 0.6 to 1.2 V, depending on the layer, so only the mean of many is a prediction. A state's shares are as the DFT code divides it among the atoms, and another division would give other shares.", "zero_of_the_shifts": "The blank only adds HfO₂ to HfO₂, which should shift nothing, yet its vacuum step lies 0.41 ± 0.05 V from that of the stack with no layer, for an unknown cause. So the zero of these shifts is unsure by about that much, and those from the blank were mostly more negative than the measured ones. This layer's mean shift is negative from the blank and positive from the stack with no layer, so the calculation doesn't show which way it moves a threshold.", "threshold_shift_of_all_cells_V": {"mean": -0.152, "standard_error": 0.078, "cells": 127, "mean_from_the_stack_with_no_layer": 0.263}, "r2SCAN": {"vacuum_step_hafnia_less_silica_eV": -2.013, "slab_gap_eV": 4.278, "highest_filled_state_shares": {"O": 0.96, "Si": 0.03, "Hf": 0.0, "Sc": 0.01}, "lowest_empty_state_shares": {"O": 0.39, "Si": 0.01, "Hf": 0.47, "Sc": 0.13}, "threshold_shift_V": 0.604, "largest_force_left_eV_per_angstrom": 0.103, "dopants": {"Sc": {"effective_coordination_number": 5.08, "oxygen_bond_angstrom": 2.083, "share_of_its_oxygens_on_Si": 0.36, "share_of_its_oxygens_on_Hf": 0.67}}, "Si_O_Si_bridges": 38, "oxygens_on_one_Si": 20, "O_O_bonds": 0}, "structure_from_the_learned_potentials": {"cell_angstrom": [10.5, 10.5, 30.0], "elements": "O O Si O O O O O O O Si O O O Si Si O O Si Si O O Si Si O O Si O Si Si O Si Si Si Si Si O Si Si O Si O Si O O O O O Si O O O O O O Si O O O O O O O Si O O Si O O O O O Hf O O Hf O O O O O Hf Hf Hf O Hf O O O O Hf O O O Hf O O Hf Hf O O O O O O O Hf O O O Hf Hf Hf O O O O O O O O Hf O O O Hf Hf Hf O Hf O Hf O O Hf O O O O Hf Hf Hf O O O Sc O Sc O O Sc O O Sc Sc O O Sc Sc Sc Sc Sc O Sc O O O O O O O O Sc O", "tags": "010111010010110100001001011111000111000000000101000011110111110111111000211212212211112222212211112211211212211121122121221121121222211211221221111111111111111111111111111111", "positions_angstrom": [[8.918, 8.432, 8.475], [2.216, 8.535, 12.146], [9.775, 1.052, 7.241], [7.844, 10.097, 10.174], [9.704, 8.452, 11.004], [3.487, 0.262, 12.235], [4.837, 8.443, 8.073], [7.288, 7.592, 10.604], [6.283, 1.078, 8.689], [0.777, 1.049, 6.654], [2.375, 10.399, 15.731], [5.702, 6.305, 5.644], [1.03, 0.202, 11.036], [4.901, 6.784, 10.097], [7.134, 6.383, 6.516], [2.438, 9.896, 11.328], [3.78, 4.45, 5.389], [2.109, 9.531, 5.529], [1.842, 8.138, 6.37], [5.511, 2.351, 8.043], [8.687, 7.16, 13.153], [2.535, 3.349, 7.343], [4.111, 5.93, 6.04], [8.912, 3.392, 10.506], [6.579, 3.515, 7.82], [0.551, 6.548, 12.363], [0.563, 1.364, 9.981], [3.342, 4.892, 12.556], [9.977, 7.836, 12.461], [8.421, 8.606, 10.012], [4.159, 5.885, 7.664], [8.142, 3.76, 7.542], [2.794, 3.078, 8.912], [6.619, 0.698, 14.845], [9.381, 2.302, 17.009], [4.511, 5.591, 13.411], [8.94, 2.442, 6.942], [2.239, 0.499, 6.227], [9.228, 8.556, 6.884], [8.087, 7.658, 6.115], [5.133, 6.892, 8.507], [8.111, 5.044, 6.517], [3.501, 2.99, 6.078], [4.367, 2.756, 9.112], [4.866, 2.257, 6.569], [10.398, 2.668, 10.696], [2.849, 6.98, 5.721], [5.702, 6.263, 12.498], [3.508, 9.333, 8.402], [3.264, 0.193, 7.508], [6.653, 6.576, 8.059], [2.259, 8.384, 7.939], [5.826, 0.801, 11.303], [10.194, 2.025, 15.617], [3.022, 8.992, 15.242], [5.049, 10.33, 12.311], [0.204, 7.961, 6.427], [2.264, 4.241, 9.889], [7.804, 2.216, 10.602], [0.019, 8.932, 13.619], [5.313, 8.778, 11.909], [8.111, 0.159, 14.473], [8.663, 4.085, 9.053], [6.955, 0.925, 10.173], [3.292, 9.643, 9.955], [5.148, 4.647, 14.564], [5.836, 7.363, 11.31], [1.946, 1.752, 9.288], [6.768, 2.291, 14.639], [9.102, 10.183, 6.632], [2.8, 1.732, 5.296], [9.939, 0.973, 8.861], [10.334, 7.967, 24.277], [5.04, 10.397, 21.128], [6.665, 5.426, 19.058], [6.834, 2.719, 24.28], [1.515, 2.615, 20.536], [1.587, 4.012, 24.651], [3.334, 1.244, 22.89], [4.572, 6.013, 16.933], [10.332, 9.218, 22.694], [3.334, 2.718, 24.278], [6.718, 3.921, 15.613], [0.105, 9.103, 20.709], [1.596, 5.071, 21.029], [10.332, 3.832, 20.463], [8.584, 1.573, 24.704], [3.334, 6.495, 22.892], [6.835, 6.494, 22.891], [8.582, 9.262, 24.652], [8.584, 5.382, 23.179], [8.603, 10.186, 20.982], [10.335, 6.496, 22.888], [1.583, 1.571, 24.702], [4.771, 1.308, 18.061], [9.103, 8.964, 16.204], [8.451, 2.657, 20.29], [3.369, 3.728, 20.478], [3.334, 7.968, 24.279], [5.084, 1.572, 24.703], [10.426, 10.255, 19.035], [10.187, 7.609, 19.47], [10.333, 1.245, 22.891], [5.264, 2.713, 19.865], [3.186, 7.726, 19.103], [5.084, 6.822, 24.704], [6.704, 4.016, 20.514], [6.833, 9.217, 22.695], [10.333, 3.969, 22.697], [5.214, 7.908, 20.599], [6.644, 9.316, 20.571], [9.981, 10.358, 15.021], [6.835, 7.967, 24.279], [1.645, 10.463, 20.988], [3.432, 0.112, 19.068], [5.08, 4.012, 24.652], [8.58, 4.014, 24.654], [3.328, 0.91, 16.536], [6.834, 1.245, 22.892], [5.247, 3.112, 16.994], [8.586, 6.821, 24.704], [5.084, 0.131, 23.179], [7.566, 8.199, 19.093], [3.122, 2.666, 18.528], [3.334, 3.968, 22.694], [3.594, 4.252, 17.167], [8.684, 0.936, 19.3], [1.583, 0.132, 23.176], [4.996, 5.007, 21.093], [5.084, 5.382, 23.179], [5.083, 9.262, 24.652], [8.582, 0.133, 23.179], [6.834, 3.967, 22.696], [1.887, 4.056, 16.147], [3.398, 9.136, 20.554], [1.582, 9.262, 24.65], [10.43, 5.034, 18.919], [8.608, 5.167, 20.973], [3.334, 9.216, 22.694], [10.334, 2.718, 24.28], [4.966, 6.788, 18.877], [1.583, 5.382, 23.179], [1.583, 6.822, 24.704], [6.065, 0.358, 16.374], [5.276, 8.422, 17.72], [1.652, 1.18, 19.162], [1.586, 0.705, 14.51], [1.591, 6.509, 19.519], [6.714, 0.276, 19.018], [6.648, 7.977, 15.594], [4.689, 7.762, 15.837], [8.033, 5.154, 14.773], [0.081, 6.334, 14.955], [0.2, 5.456, 16.719], [8.56, 6.34, 19.105], [3.739, 6.799, 14.226], [1.298, 6.891, 17.435], [7.066, 9.223, 17.22], [1.653, 4.774, 11.649], [9.547, 5.187, 13.353], [10.493, 8.383, 17.551], [1.362, 2.748, 14.675], [0.985, 9.938, 16.541], [1.934, 7.676, 13.855], [1.688, 7.938, 21.011], [9.048, 6.617, 17.188], [8.579, 0.901, 17.264], [0.693, 3.839, 13.252], [8.871, 4.48, 11.659], [3.363, 5.154, 19.008], [5.529, 0.058, 13.837], [10.296, 2.313, 18.415], [8.447, 7.134, 15.222], [8.415, 3.57, 16.916]]}, "structure_after_r2SCAN": {"cell_angstrom": [10.5, 10.5, 30.0], "elements": "O O Si O O O O O O O Si O O O Si Si O O Si Si O O Si Si O O Si O Si Si O Si Si Si Si Si O Si Si O Si O Si O O O O O Si O O O O O O Si O O O O O O O Si O O Si O O O O O Hf O O Hf O O O O O Hf Hf Hf O Hf O O O O Hf O O O Hf O O Hf Hf O O O O O O O Hf O O O Hf Hf Hf O O O O O O O O Hf O O O Hf Hf Hf O Hf O Hf O O Hf O O O O Hf Hf Hf O O O Sc O Sc O O Sc O O Sc Sc O O Sc Sc Sc Sc Sc O Sc O O O O O O O O Sc O", "tags": "010111010010110100001001011111000111000000000101000011110111110111111000211212212211112222212211112211211212211121122121221121121222211211221221111111111111111111111111111111", "positions_angstrom": [[8.918, 8.432, 8.475], [2.198, 8.494, 12.093], [9.775, 1.052, 7.241], [7.821, 10.079, 10.175], [9.722, 8.474, 10.945], [3.481, 0.222, 12.236], [4.837, 8.443, 8.073], [7.296, 7.569, 10.6], [6.283, 1.078, 8.689], [0.777, 1.049, 6.654], [2.424, 10.418, 15.564], [5.702, 6.305, 5.644], [1.031, 0.202, 11.031], [4.9, 6.778, 10.094], [7.134, 6.383, 6.516], [2.429, 9.875, 11.318], [3.78, 4.45, 5.389], [2.109, 9.531, 5.529], [1.842, 8.138, 6.37], [5.511, 2.351, 8.043], [8.715, 7.168, 13.056], [2.535, 3.349, 7.343], [4.111, 5.93, 6.04], [8.897, 3.373, 10.494], [6.579, 3.515, 7.82], [0.555, 6.538, 12.262], [0.562, 1.365, 9.979], [3.339, 4.814, 12.532], [10.016, 7.845, 12.383], [8.408, 8.6, 9.998], [4.159, 5.885, 7.664], [8.142, 3.76, 7.542], [2.794, 3.078, 8.912], [6.679, 0.729, 14.736], [9.468, 2.351, 16.858], [4.499, 5.537, 13.376], [8.94, 2.442, 6.942], [2.239, 0.499, 6.227], [9.228, 8.556, 6.884], [8.087, 7.658, 6.115], [5.133, 6.892, 8.507], [8.111, 5.044, 6.517], [3.501, 2.99, 6.078], [4.367, 2.756, 9.112], [4.866, 2.257, 6.569], [10.393, 2.674, 10.688], [2.849, 6.98, 5.721], [5.697, 6.22, 12.479], [3.508, 9.333, 8.402], [3.264, 0.193, 7.508], [6.653, 6.576, 8.059], [2.259, 8.384, 7.939], [5.796, 0.791, 11.271], [10.279, 2.098, 15.469], [3.051, 8.991, 15.114], [5.047, 10.308, 12.283], [0.204, 7.961, 6.427], [2.264, 4.272, 9.842], [7.809, 2.187, 10.603], [0.035, 8.924, 13.559], [5.327, 8.75, 11.917], [8.156, 0.168, 14.347], [8.663, 4.085, 9.053], [6.946, 0.912, 10.166], [3.295, 9.646, 9.951], [5.124, 4.579, 14.532], [5.845, 7.338, 11.305], [1.948, 1.76, 9.3], [6.856, 2.32, 14.52], [9.102, 10.183, 6.632], [2.8, 1.732, 5.296], [9.939, 0.973, 8.861], [10.405, 7.986, 24.1], [5.11, 10.43, 20.949], [6.756, 5.436, 18.886], [6.905, 2.739, 24.102], [1.604, 2.643, 20.353], [1.658, 4.032, 24.474], [3.405, 1.263, 22.713], [4.686, 6.018, 16.804], [10.404, 9.238, 22.516], [3.405, 2.737, 24.1], [6.784, 3.93, 15.519], [0.174, 9.139, 20.536], [1.652, 5.1, 20.863], [10.423, 3.862, 20.286], [8.655, 1.593, 24.526], [3.405, 6.514, 22.714], [6.906, 6.513, 22.714], [8.654, 9.282, 24.474], [8.656, 5.401, 23.002], [8.679, 10.227, 20.817], [10.406, 6.516, 22.71], [1.654, 1.591, 24.524], [4.848, 1.293, 17.866], [9.152, 9.002, 16.095], [8.523, 2.685, 20.109], [3.459, 3.728, 20.295], [3.405, 7.987, 24.101], [5.155, 1.591, 24.526], [10.486, 10.281, 18.861], [10.262, 7.626, 19.324], [10.405, 1.265, 22.714], [5.322, 2.742, 19.75], [3.27, 7.712, 18.964], [5.156, 6.841, 24.526], [6.78, 4.041, 20.35], [6.904, 9.237, 22.518], [10.404, 3.988, 22.52], [5.3, 7.941, 20.431], [6.714, 9.352, 20.401], [10.023, 10.41, 14.912], [6.906, 7.986, 24.101], [1.716, 10.496, 20.811], [3.494, 0.103, 18.873], [5.151, 4.032, 24.475], [8.652, 4.033, 24.476], [3.4, 0.949, 16.323], [6.905, 1.264, 22.714], [5.368, 3.116, 16.9], [8.658, 6.841, 24.526], [5.155, 0.151, 23.001], [7.667, 8.236, 18.935], [3.208, 2.662, 18.338], [3.405, 3.987, 22.516], [3.696, 4.255, 16.99], [8.749, 0.964, 19.126], [1.654, 0.152, 22.999], [5.071, 5.061, 20.908], [5.155, 5.402, 23.002], [5.154, 9.281, 24.474], [8.654, 0.152, 23.001], [6.905, 3.986, 22.518], [1.973, 4.087, 15.996], [3.474, 9.15, 20.375], [1.653, 9.282, 24.472], [10.522, 5.062, 18.745], [8.691, 5.19, 20.803], [3.405, 9.236, 22.517], [10.405, 2.737, 24.102], [5.028, 6.764, 18.749], [1.654, 5.402, 23.002], [1.654, 6.841, 24.526], [6.144, 0.399, 16.273], [5.343, 8.428, 17.594], [1.729, 1.195, 18.977], [1.608, 0.706, 14.354], [1.655, 6.535, 19.363], [6.789, 0.308, 18.855], [6.699, 8.013, 15.467], [4.738, 7.785, 15.725], [8.064, 5.206, 14.695], [0.178, 6.386, 14.825], [0.311, 5.488, 16.573], [8.644, 6.358, 18.933], [3.734, 6.747, 14.187], [1.384, 6.944, 17.282], [7.126, 9.223, 17.091], [1.655, 4.788, 11.589], [9.548, 5.192, 13.272], [10.558, 8.418, 17.411], [1.477, 2.768, 14.527], [1.051, 9.989, 16.417], [1.924, 7.628, 13.818], [1.758, 7.977, 20.842], [9.147, 6.645, 17.034], [8.673, 0.942, 17.087], [0.689, 3.859, 13.182], [8.811, 4.459, 11.642], [3.433, 5.144, 18.831], [5.55, 0.07, 13.793], [10.387, 2.35, 18.258], [8.497, 7.194, 15.1], [8.493, 3.612, 16.798]]}, "run_times": ["melt and quench of 2 cells with the learned potential PET-MAD, 64 runs (174 atoms): 2,165 to 7,647 s each on 4 vCPUs (AMD EPYC, Intel Xeon).", "r²SCAN relaxation, 128 runs (174 atoms): 92 to 1,336 s each on 16 vCPUs (AMD EPYC, Intel Xeon).", "HSE06 single point, 4 runs (174 atoms): 486 to 856 s each on 16 vCPUs (AMD EPYC, Intel Xeon)."]}